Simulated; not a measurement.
{"formula": "Ra4US6", "space_group": "R-3c", "property": "relaxed structure and formation energy", "method": {"name": "r²SCAN+rVV10", "program": "dft", "known_error": "On compounds of Pa to Cm in our tests, with or without rVV10, it missed over 50 measured formation enthalpies by 0.07 to 0.08 eV per atom and 147 volumes by 2.2% on average."}, "notes": ["DFT took every step of the relaxation. No distortion of lower symmetry was looked for, except any that an order of spins or orbitals brings, so the crystal may be unstable against one.", "The values with spin–orbit coupling rest on a further run, with no atom moved and the spins started along c. All the others leave it out. With Pa to Cm we haven't tested the coupling's effect on the formation energy against measurement, and it can differ much between functionals and between programs.", "The hull is built from a list of measured and predicted phases of these elements, in the same method. Most of those were relaxed by a learned potential and then loosely by DFT, which in a few left the potential's cell as it was.", "In our tests the cohesive energies of Th to Cm missed by up to 1 eV per atom.", "A label such as Ra1 counts that element's sites, in the structure's order.", "The formation energy is relative to bcc Ra, α-U and orthorhombic S₈.", "Our list of phases has no other structure of this formula, so none was compared.", "Nearly all the compounds of Ra from which the hull is built are copies of like elements' compounds, so a missing competing phase is likelier than usual.", "A partly filled 5f shell has several states in r²SCAN, and a calculation can end in one that is up to 0.1 eV per atom above the lowest, with another gap and another ranking of the magnetic orders.", "The moments on uranium are the spins alone, without the orbital moment, which opposes the spin and is usually as large or larger. The real moments on uranium, and their order, may be quite different, or they may vanish.", "Radium and uranium have no stable isotopes, so this crystal is radioactive.", "With spin–orbit coupling a gap in r²SCAN+rVV10 is usually too narrow, so it needn't be nearer the real one than the gap without.", "r²SCAN+rVV10 can choose the wrong magnetic order, or give one to a crystal that really has none."], "caution": "Some of these results are doubtful; see the notes after them.", "structure": {"cell": {"a": 12.459, "c": 15.587}, "sites": [["Ra", "6a", 0, 0, 0.25], ["Ra", "18e", 0.3704, 0, 0.25], ["U", "6b", 0, 0, 0], ["S", "36f", 0.0259, 0.1895, 0.3978]], "relaxed_in": "r²SCAN+rVV10", "before_relaxation": {"source": "a guess, made by putting other elements into another crystal's structure, with its cell estimated from like compounds, by learned potentials and a fit to DFT's volumes", "space_group": "R-3c", "cell": {"a": 12.569, "c": 15.66}, "sites": [["Ra", "6a", 0, 0, 0.25], ["Ra", "18e", 0.3733, 0, 0.25], ["U", "6b", 0, 0, 0], ["S", "36f", 0.0285, 0.1917, 0.3962]]}}, "values": {"formation_energy_eV_per_atom": -2.215, "energy_above_hull_meV_per_atom": 0, "cohesive_energy_eV_per_atom": 5.05, "band_gap_eV": 0.8, "gap_is_direct": false, "least_direct_gap_eV": 0.88, "density_g_per_cm3": 6.35, "volume_Å3_per_atom": 31.75, "magnetic_order": "ferromagnetic", "kind_of_order_is_decided_in_this_method": false, "net_moment_μB_per_formula_unit": 2.0, "formation_energy_with_spin_orbit_eV_per_atom": -2.214, "band_gap_with_spin_orbit_eV": 0.57, "dimensions_of_bonding": 3, "is_polar": false, "nearest_neighbours_Å": {"U–S": 2.73, "Ra–S": 3.2}, "neighbours": {"Ra1": "6 S at 3.20 Å [distorted RaS₆ trigonal prism]", "Ra2": "8 S at 3.35 to 3.49 Å", "U": "6 S at 2.73 Å [US₆ octahedron]", "S": "1 U at 2.73 Å and 5 Ra at 3.20 to 3.49 Å"}, "shortest_distances_of_other_pairs_Å": {"Ra–U": 3.9}, "lowest_mixture_of_other_formulas": [{"formula": "RaS", "space_group": "Fm-3m", "share_of_atoms": 0.545, "formation_energy_eV_per_atom": -2.289, "structure_is_by_analogy": true}, {"formula": "RaUS3", "space_group": "Pnma", "share_of_atoms": 0.455, "formation_energy_eV_per_atom": -2.081, "structure_is_by_analogy": true}], "energy_above_that_mixture_meV_per_atom": -21}, "notes_on_the_results": {"notes": ["Another state ties with parallel spins, which are shown by convention.", "Through its 6 S, Ra1 shares faces with 2 U, edges with 9 Ra, and corners with 6 Ra (Ra–S–Ra 167°). Through its 8 S, Ra2 shares faces with 4 Ra and 2 U, edges with 7 Ra, and corners with 6 Ra and 2 U. Through its 6 S, U shares faces with 8 Ra, and corners with 6 Ra.", "The relaxed crystal is itself among the listed phases, one built by analogy with a form of Ba₄USe₆.", "The magnetic order is undecided, since the lowest states are too close to rank with confidence.", "The gap depends on the order: in r²SCAN+rVV10 and on the same k-points, another state, with opposed spins and no net moment, has a gap that is 0.13 eV wider.", "The band gap is indirect, from Γ to the zone-boundary point k = (0, 0.5, 1). Both edges of the gap belong to the majority spin. The least direct gap within one spin lies at a point near k = (0, 0.19, 0.92). r²SCAN puts the filled 5f levels of uranium too high and the empty ones too low, so the real gap may be much wider than r²SCAN's. Here k is in the reciprocal axes of the conventional cell.", "Spin–orbit coupling changes the gap by at most a third, and on average narrows the direct gaps by under a third of the least one, so the bands are taken not to be inverted by it."]}, "run_times": {"relaxation_and_ground_state": ["r²SCAN+rVV10 single point, 9 runs (spin-polarised): from 22 s (22 atoms, 3×3×3 k-mesh, light settings) to 12 min (22 atoms, 128 k-points) on 16 vCPUs, summing to 47 min.", "r²SCAN+rVV10 single point, 2 runs (22 atoms, light settings): 18 s (3×3×3 k-mesh) and 5.0 min (16 k-points, spin-polarised) on 4 vCPUs (AMD EPYC).", "r²SCAN+rVV10 single point (44 atoms, 40 k-points, spin-polarised): 18 min on 32 vCPUs (Intel Xeon).", "r²SCAN+rVV10 relaxation, with its SCF unconverged (22 atoms, 32 k-points, spin-polarised): 3.2 min on 16 vCPUs (AMD EPYC).", "r²SCAN+rVV10 relaxation (22 atoms, 32 k-points, spin-polarised, 6 steps): 16 min on 16 vCPUs (Intel Xeon).", "r²SCAN+rVV10 single point with band energies, 3 runs (22 atoms, spin-polarised): from 4.2 min (3×3×3 k-mesh, bands at 12 k-points) to 29 min (80 k-points, bands at 23 k-points) on 16 vCPUs (Intel Xeon), summing to 41 min.", "r²SCAN+rVV10+SOC single point with band energies, 2 runs (22 atoms, 3×3×3 k-mesh): 26 min (bands at 12 k-points) and 47 min (with a search for the band edges over many further k-points) on 16 vCPUs (Intel Xeon).", "Together these used 58 vCPU-hours."]}}